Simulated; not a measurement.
{"formula": "ScNi8", "space_group": "I4/mmm", "property": "orbital make-up of the electronic states", "method": {"name": "r²SCAN, with Löwdin's projections of the states", "program": "our DFT code", "known_error": "In our tests on 61 crystals, our DFT code and VASP agreed within 0.05 eV on a centre and 1 point on a share nine times in ten, but another choice of orbitals often changes a share by 10 to 60% of itself, and typically moves a centre by 0.1 eV, or by 0.3 for an early metal's d and 0.7 for a metal's p."}, "notes": ["Our DFT code projects the states on free atoms' orbitals, made orthogonal by Löwdin's method, and our own script averages over energy, so counts and shares are approximate.", "A shell's centre is the mean energy of the middle 80% of its filled states, over all its element's atoms, and its marks are the means around their 10% and 90% points. Its count includes its share of the bonds, so a formally empty shell has one too.", "Energies are from the Fermi level, and states are counted down to −12 eV, or −17 for Sc 3d. A shell may have gaps between its marks, so its centre is a mean and needn't be a level. Weight in a distant band can pull a mark far out, and the centre too.", "Densities of states are of both spins, and are converged to about 5%, except beside narrow peaks and in dips. Those at the Fermi level are averaged over about 0.1 eV, so beside a steep edge they take in its tail.", "The rest of the states lies in shells that aren't named, such as most elements' outer s, or in no orbital, as between the atoms. Most metals' empty p shells aren't projected on, so their neighbours' counts and shares take in part of that weight.", "The d shell of Sc is wide enough to take in part of the neighbours' states, so its weight in the filled states and at the Fermi level can be too high.", "The remaining notes are on the crystal's structure and ground state.", "r²SCAN can give a metal moments that are too large, or that the real one lacks, and can choose the wrong order."], "values": {"filled_shells": {"Sc 3d": {"electrons_per_atom": 2.1, "centre_eV": -2.69, "lower_mark_eV": -4.8, "upper_mark_eV": -0.8}, "Ni 3d": {"electrons_per_atom": 8.8, "centre_eV": -2.12, "lower_mark_eV": -3.9, "upper_mark_eV": -0.7}}, "states_at_the_fermi_level_per_eV_per_atom": 0.82, "mean_states_per_eV_per_atom_in_ranges_from_the_fermi_level": {"−1.5 to 0 eV": 1.91, "−0.3 to 0 eV": 1.01, "0 to 0.3 eV": 0.92, "0 to 1.5 eV": 0.56}, "shares_at_the_fermi_level_percent": {"Ni 3d": 87, "Sc 3d": 3, "the rest": 10}, "states_at_the_fermi_level_per_eV_per_atom_of_its_element": {"Sc 3d": 0.21, "Ni 3d": 0.81}}, "structure": {"cell": {"a": 7.572, "c": 3.572}, "sites": [["Sc", "2a", 0, 0, 0], ["Ni", "8h", 0.326, 0.326, 0], ["Ni", "8i", 0.3397, 0, 0]], "relaxed_in": "r²SCAN", "starting_structure": "a calculated one from the Open Quantum Materials Database"}, "ground_state": {"method": "r²SCAN", "program": "our DFT code", "energy_above_hull_meV_per_atom": 64, "magnetic_order": "ferromagnetic"}, "notes_on_the_results": {"notes": ["Within 1.5 eV of the Fermi level the density of states, per eV and atom and averaged over about 0.1 eV, is highest (2.93) at −1.00 eV. Within 1.5 eV of the Fermi level it is lowest (0.32) at +1.30 eV."]}, "run_times": {"this_property": ["Our DFT code, r²SCAN single point with density of states (9 atoms, 11×11×11 k-mesh, 20×20×20 k-mesh for the density of states, spin-polarised): 66 s on 16 vCPUs (AMD EPYC)."]}}